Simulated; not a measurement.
{"formula": "Nb2VIn", "space_group": "P4/mmm", "property": "optical response and colour of a metal", "method": {"name": "r²SCAN", "program": "dft", "known_error": "In our tests on 21 metals, its reflectance near 633 nm missed the measured one by 4 percentage points in the median, but by 19 to 28 in copper, TiN and AuAl₂, and in an earlier test by 38 in VN."}, "notes": ["The spectrum is that of independent particles, without local fields or spin–orbit coupling. The free electrons' damping isn't calculated, but taken as 0.1 eV. The transitions between bands are smeared by 0.1 eV, and their lifetimes, which would smooth peaks and dips, are left out.", "A reflectance is a flat surface's at normal incidence, and the colour is that of its mirror reflection in daylight. They and ε are means over polarisations. The film is free-standing and has that mean ε, and the sunlight is AM1.5G. The sphere is far smaller than the wavelength, and a value for a range is a mean over photon energy. The dip is the lowest clear local minimum from 390 to 750 nm, and its place is only rough.", "The lowest plasmon is taken as the first energy at which ε₁ rises through zero with an ε₂ under 2, or under 5 if that zero is sharp. The strongest peak of energy loss can lie far higher. Over 8 eV ε₁ often grazes zero, so the plasmon can be many eV wide, and another zero could have counted. Its energy hasn't been tested against measurement."], "values": {"unscreened_plasma_energy_of_free_electrons_eV": 3.79, "least_unscreened_plasma_energy_over_polarisations_eV": 2.54, "polarisation_of_plasmon_and_onset": "across c", "lowest_plasmon_eV": 17.48, "interband_onset_eV": null, "reflectance_percent": {"450 nm": 59, "550 nm": 56, "633 nm": 57, "650 nm": 57}, "permittivity_at_633_nm": {"ε1": 6.6, "ε2": 29}, "dip_in_reflectance": {"wavelength_nm": 570, "reflectance_percent": 55}, "interband_ε2": {"0.5 eV": 41, "0.75 eV": 34, "1 eV": 32, "1.25 eV": 35, "1.5 eV": 35, "2 eV": 29, "3 eV": 21, "5 eV": 11}, "colour_CIELAB": {"L*": 80, "a*": 0, "b*": -2, "C*": 2}, "sunlight_absorbed_by_an_opaque_piece_percent": 42, "daylight_through_a_10_nm_film_percent": 15, "width_of_hyperbolic_range_eV": 0.0, "absorption_of_a_small_sphere_in_water_um2_per_um3": {"400 to 700 nm": 9.6, "700 to 1350 nm": 3.5}, "mean_interband_ε2_from_800_to_2500_nm": 35}, "structure": {"cell": {"a": 3.286, "c": 6.565}, "sites": [["Nb", "2g", 0, 0, 0.215], ["V", "1c", 0.5, 0.5, 0], ["In", "1d", 0.5, 0.5, 0.5]], "relaxed_in": "r²SCAN", "starting_structure": "a calculated one from the Alexandria database"}, "ground_state": {"method": "r²SCAN", "program": "dft", "energy_above_hull_meV_per_atom": 88, "magnetic_order": "none"}, "notes_on_the_results": {"notes": ["The free electrons' plasma energy is 3.79 eV (4.3 across c and 2.5 along c). The plasmon is given for light polarised across c, where the crystal conducts best. That polarisation's ε₁ first rises through zero at 0.75 eV, but with an ε₂ of 38 that is too damped to count as a plasmon. The lowest zero that is sharp, or has little loss, is the plasmon at 17.48 eV.", "For light polarised across c, the ε₂ of the transitions between bands is already over 1 at 0.3 eV, the lowest energy that is looked at, so no onset is given. A clear window, in which it stays under 1 just above the plasmon, is looked for only where the plasmon lies under 5 eV.", "At 633 nm, depending on the polarisation, it reflects 55% across c and 60% along c, a contrast of 4 points by the unrounded values.", "The absorption of a small sphere of it in water has no strong, clear peak between 0.5 and 5 eV, but rises to 46 μm² per μm³ by 5 eV. The sphere's plasmon needs ε₁ near −3.5 and a small ε₂.", "From 3.15 eV to 3.71 eV, ε₁ is negative for one polarisation and positive for another, and that is the widest of several such stretches. But to count as hyperbolic it has to be larger in size than ε₂ in both, and no such range is 0.05 eV wide. Within that stretch it comes nearest at 3.51 eV, where ε is −1.3 + 19i across c and 1.5 + 20i along c."]}, "run_times": {"this_property": ["r²SCAN single point with independent-particle optics (4 atoms, 800 k-points, 400-point k-mesh for the optics, 64 bands, k·p interpolation between the k-points): 29 s on 4 vCPUs (Intel Xeon)."]}}